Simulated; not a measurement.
{"formula": "AlPO4", "space_group": "C2", "property": "spin–orbit splittings at the band edges", "method": {"name": "r²SCAN with spin–orbit coupling", "program": "dft", "known_error": "In our tests on 11 semiconductors with no atom heavier than tellurium, r²SCAN's split-off energies were typically 5% under the measured ones (in Carrier and Wei, arXiv:cond-mat/0403409), while its gaps are usually too narrow, and its spin splittings have had only one test against measurement (Sakano et al., arXiv:1205.3005)."}, "notes": ["The bands, and so the gap, were made self-consistent with spin–orbit coupling, with no atom moved.", "Coordinates of k are in the reciprocal axes of the conventional cell.", "The remaining notes are on the crystal's structure and ground state.", "A real form can lie above another if it is made at high pressure or temperature. DFT can also misrank two forms, as r²SCAN puts rutile above anatase, and hcp Co above bcc.", "The gap in r²SCAN is typically 20 to 30% too narrow, by our tests."], "caution": "The crystal's structure or ground state is in some doubt; see the notes after the results.", "values": {"r²SCAN_gap_without_the_coupling_eV": 6.34, "r²SCAN_gap_with_the_coupling_eV": 6.34, "valence_top_at": "zone-boundary point k = (1, 0, 0)", "conduction_bottom_at": "Γ", "valence_spin_splitting_meV": 0, "valence_spin_splitting_coefficient_α_eV_Å": "under 0.05", "conduction_spin_splitting_meV": 0, "conduction_spin_splitting_coefficient_α_eV_Å": "under 0.05"}, "measured": ["Measured on AlPO4 (phase not stated): optical gap 8.1 eV."], "structure": {"cell": {"a": 16.667, "b": 5.137, "c": 13.603, "beta": 91.35}, "sites": [["Al", "4c", 0.0494, 0, 0.2315], ["Al", "4c", 0.1483, 0.3942, 0.537], ["Al", "4c", 0.1679, 0.512, 0.9148], ["P", "4c", 0.054, 0.5002, 0.731], ["P", "4c", 0.146, 1.0114, 0.0391], ["P", "4c", 0.1649, 0.8946, 0.4129], ["O", "4c", 0.014, 0.3169, 0.2419], ["O", "4c", 0.0262, 0.7815, 0.7413], ["O", "4c", 0.0809, 0.9497, 0.1121], ["O", "4c", 0.0772, 0.4512, 0.6249], ["O", "4c", 0.1401, 0.6189, 0.4414], ["O", "4c", 0.1322, 0.0848, 0.4888], ["O", "4c", 0.1337, 0.2877, 1.0001], ["O", "4c", 0.1272, 0.4536, 0.7986], ["O", "4c", 0.1313, 0.9569, 0.3109], ["O", "4c", 0.1399, 0.8215, 0.9528], ["O", "4c", 0.2283, 0.987, 0.0908], ["O", "4c", 0.2438, 0.4171, 0.5902]], "relaxed_in": "r²SCAN", "starting_structure": "a measured one from the Crystallography Open Database"}, "ground_state": {"method": "r²SCAN", "program": "dft", "energy_above_hull_meV_per_atom": 14, "magnetic_order": "none"}, "notes_on_the_results": {"notes": ["Without the coupling, neither edge is a threefold level that lies clear of the other bands, so no split-off energy is given.", "Spins at the valence edge: the band's two branches lie within 1 meV of each other. Near the zone-boundary point k = (1, 0, 0) they have no splitting that is linear in k, or one with a coefficient under 0.05 eV Å.", "Spins at the conduction edge: the band's two branches lie within 1 meV of each other. Near Γ they have no splitting that is linear in k, or one with a coefficient under 0.05 eV Å.", "The remaining notes are on the crystal's structure and ground state.", "The crystal's relaxation moved far from the starting structure.", "The crystal lies 14 meV per atom above another structure of this formula, a measured one (COD 9010367) in space group P3_121."]}, "run_times": {"this_property": ["r²SCAN+SOC single point with band energies (36 atoms, 24 k-points, with a search for the band edges over many further k-points): 2.0 min on 16 vCPUs (AMD EPYC)."]}}